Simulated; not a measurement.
{"formula": "Al2O3", "space_group": "P2/c", "property": "band gap", "method": {"name": "HSE06, without phonons or spin–orbit coupling, but for the values that name the coupling", "program": "dft"}, "notes": ["Whether the gap is direct is left open, since the calculated cell is nearly 6 copies of a smaller one, whose bands it folds together."], "values": {"band_gap_eV": 6.3, "gap_type": null, "least_direct_gap_eV": null, "band_gap_with_spin_orbit_eV": 6.3}, "measured": ["Measured on Al2O3 (phase not stated): band gap 9.0 eV.", "Measured on Al2O3 (phase not stated): band gap 8.86 eV (perpendicular).", "Measured on Al2O3 (α, R-3c): band gap 8.8 eV (300 K)."], "structure": {"cell": {"a": 5.603, "b": 5.603, "c": 24.011, "beta": 102.69}, "sites": [["Al", "2a", 0, 0, 0], ["Al", "2e", 0, 0.2343, 0.25], ["Al", "4g", 0.1242, 0.2421, 0.125], ["Al", "4g", 0.1703, 0.2733, 0.9201], ["Al", "4g", 0.1921, 0.2646, 0.7088], ["Al", "4g", 0.3213, 0.274, 0.579], ["Al", "4g", 0.3486, 0.0104, 0.8299], ["Al", "4g", 0.3484, 0.4821, 0.329], ["Al", "4g", 0.463, 0.2309, 0.4587], ["O", "4g", 0.078, 0.0265, 0.5819], ["O", "4g", 0.084, 0.4866, 0.588], ["O", "4g", 0.1036, 0.2359, 0.3319], ["O", "4g", 0.1154, 0.2633, 0.8374], ["O", "4g", 0.2325, 0.4813, 0.2522], ["O", "4g", 0.2329, 0.0108, 0.7524], ["O", "4g", 0.2426, 0.231, 0.9976], ["O", "4g", 0.2491, 0.2302, 0.5021], ["O", "4g", 0.4164, 0.0331, 0.9126], ["O", "4g", 0.419, 0.4976, 0.9152], ["O", "4g", 0.4226, 0.2634, 0.6652], ["O", "4g", 0.4305, 0.2363, 0.1619]], "relaxed_in": "r²SCAN", "starting_structure": "a calculated one from the Alexandria database"}, "ground_state": {"method": "r²SCAN", "program": "dft", "energy_above_hull_meV_per_atom": 44, "band_gap_eV": 5.26, "magnetic_order": "none"}, "notes_on_the_results": {"notes": ["Spin–orbit coupling doesn't change the gap in r²SCAN on this structure, and so is taken not to change HSE06's.", "The remaining notes are on the crystal's structure and ground state.", "The crystal lies 44 meV per atom above another structure of this formula, a measured one (COD 2300448) in space group R-3c."], "on_the_method": {"known_error": "In our tests on 19 crystals other than halides to which it gave over 6 eV, HSE06 missed the measured gap, mostly an edge of absorption, by 0.65 eV on average, and was usually too narrow."}}, "run_times": {"this_property": ["HSE06 single point with band energies (80 atoms, 12 k-points, bands at 6 k-points): 74 s on 32 vCPUs (Intel Xeon).", "r²SCAN+SOC single point with band energies (80 atoms, 18 k-points, with a search for the band edges over many further k-points): 1.7 min on 16 vCPUs (Intel Xeon).", "Together these used 67 vCPU-minutes.", "Of these, the runs added for a study of the band edges with spin–orbit coupling (methods run: r²SCAN+SOC) used 27 vCPU-minutes.", "A calculation may also rest on runs that weren't added for it."]}}